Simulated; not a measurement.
{"formula": "MgMo2O5", "space_group": "Cmcm", "property": "effective masses", "method": {"name": "r²SCAN+U without spin–orbit coupling or phonons, as the bare bands' conductivity masses, averaged over each edge's carriers at 300 K", "program": "The DFT code and BoltzTraP2 26.3.1"}, "notes": ["A carrier's mass is the harmonic mean over directions.", "The distance to the next band is the least at one k-point, among the states within 0.1 eV of the edge.", "The masses are averaged over magnetic domains.", "The moments are held in their order, which a real crystal may have lost at 300 K. Another order, even of nearly the same energy, can halve or double a heavy mass.", "These masses can depend strongly on the U, and with the same U two codes differed by a quarter in one of our tests. Real carriers in such a crystal may hop as small polarons, which are left out.", "The remaining notes are on the crystal's structure and ground state.", "The gap in r²SCAN+U may be too narrow, but a U on Mo or W can also open a gap in a crystal that is really a metal.", "r²SCAN+U can choose the wrong magnetic order, or give one to a crystal that really has none."], "caution": "Some of these results are doubtful; see the notes after them.", "values": {"electron_mass_mₑ": 3.7, "electron_masses_by_direction_mₑ": {"along a": 1.4, "along c": 10, "along b": 35}, "electron_density_of_states_mass_mₑ": 6.5, "effective_density_of_conduction_states_at_300_K_per_cm3": 4.2e+20, "distance_to_the_next_conduction_band_of_its_spin_eV": 0.0, "hole_mass_mₑ": 4.8, "hole_masses_by_direction_mₑ": {"along c": 2.1, "along a": 14, "along b": 14}, "hole_density_of_states_mass_mₑ": 7.3, "effective_density_of_valence_states_at_300_K_per_cm3": 5e+20, "distance_to_the_next_valence_band_of_its_spin_eV": 0.0}, "structure": {"cell": {"a": 3.812, "b": 10.216, "c": 10.335}, "sites": [["Mg", "4c", 0, 0.1883, 0.25], ["Mo", "8f", 0, 0.1332, 0.5689], ["O", "4c", 0, 0.7693, 0.25], ["O", "8f", 0, 0.0448, 0.1152], ["O", "8f", 0, 0.3113, 0.0607]], "relaxed_in": "r²SCAN+U (U = 2.7 eV on Mo)", "starting_structure": "a calculated one from the Alexandria database"}, "ground_state": {"method": "r²SCAN+U", "program": "dft", "energy_above_hull_meV_per_atom": 95, "magnetic_order": "antiferromagnetic"}, "notes_on_the_results": {"notes": ["The magnetic cell is twice as large as the crystal's primitive cell. That folds the bands, so the next band can be the same one, brought from another wavevector.", "The remaining notes are on the crystal's structure and ground state.", "A U works against bonds between atoms of Mo or W, and favours moments in their place: in our tests with r²SCAN, it removed the pairs of MoO₂'s measured structure, and took the real La₂Mo₂O₇ from 9 to 67 meV per atom above the hull. Here such atoms have moments and lie near enough to bond, so those moments, the structure and any gap may be false, and the crystal may seem more stable than it is."], "on_the_method": {"known_error": "We have no test on magnets or on bands as narrow as its electrons' and holes', whose masses depend strongly on the functional and the U, and whose real carriers often hop as small polarons."}}, "run_times": {"this_property": ["r²SCAN+U single point with band energies, 6 runs (32 atoms, 108 k-points, spin-polarised): from 26 s (bands at 1 k-point) to 1.8 min (bands at 288 k-points) on 16 vCPUs (AMD EPYC), summing to 7.7 min.", "BoltzTraP2, band interpolation and Boltzmann transport (32 atoms, 20 bands, 559 irreducible k-points): 7 s on 4 vCPUs (Intel Xeon).", "Together these used 2.0 vCPU-hours."]}}